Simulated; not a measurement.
{"formula": "ScAl7N8", "space_group": "Cm", "property": "a dopant's or impurity's charge states, levels and formation energy", "of": {"defect": "C on Sc's site"}, "series": ["Guests on Sc's site in ScAl7N8 (Cm)", "C on Sc's site in different crystals"], "results": {"r²SCAN": {"method": {"name": "r²SCAN supercell at one k-point, searched from several starting structures in PBEsol, corrected for its size, and set against HSE06's band edges, with the energies of the states that are stable or nearly so from a larger supercell of 128 atoms", "program": "VASP 6.6.1 for the supercells and the alignment of the band edges, and our DFT code for the host's permittivities, gap in HSE06 and competing phases, with our own scripts for the search, the relaxations and the size correction", "known_error": "As it's run here, 16 levels of single donors were 0.12 eV from measured ones on average, or 39% of their mean depth. It gave no value for 4 more, which may be the harder ones. The tests of the method as it's run here weren't blind: the calculation, and our rules for which values count, were refined after results on those cases had been seen, though nothing was fitted to them. With earlier builds and no larger supercell, a blind test missed our pass mark on 20 donors, whose depths were 0.15 eV from measured ones on average (75% of the mean depth). Formation energies were checked only for 8 interstitial 3d metals in Si, and were 0.43 eV (16%) from measured ones on average, and mostly too low.", "formation_energies": "They are VASP's, all raised by 0.11 eV, which is our DFT code's difference from it on single points at a charge of +1, each with its own elements. That is because VASP's PAW files here are lighter."}, "values": {"host_band_gap_in_HSE06_eV": 5.35, "stable_charges": [1, 0, -1], "transition_levels": [{"charges": "+1/0", "above_valence_band_eV": 4.17, "below_conduction_band_eV": 1.18}, {"charges": "0/-1", "above_valence_band_eV": 4.23, "below_conduction_band_eV": 1.12}], "formation_energy_with_fermi_level_at_valence_band_top_eV": {"+1": 0.22, "0": 4.39, "-1": 8.62}, "formation_energy_with_fermi_level_in_mid_gap_eV": 2.89, "growth_for_these_energies": {"favours_the_defect": "most", "chemical_potentials_from_elements_at_0_K_eV": {"C": 0.0, "Sc": -3.33}, "in_equilibrium_with": ["the phases into which the crystal would decompose, in its place", "elemental C", "N₂ gas at 1000 K and 1 bar", "solid ScN from the Materials Project"]}, "unpaired_electrons": {"+1": 0, "0": 1, "-1": 0}, "capture_of_a_carrier": {"charge_before": 0, "captures": "hole", "zero_phonon_line_eV": 4.17, "relaxation_energy_eV": 1.22, "mean_phonon_energy_meV": 66, "huang_rhys_factor": 18.6, "classical_barrier_to_nonradiative_capture_eV": 1.78, "emission_peak_if_radiative_eV": 2.95, "emission_width_at_300_K_eV": 0.72}}, "bader_charges": {"method": "Bader's partition of r²SCAN's density in our DFT code, on VASP's structures and spins, in units of e. They are usually much smaller than formal charges.", "by_the_cell's_charge": {"+1": {"guest": 1.0, "atom_that_it_replaces": 1.87, "nearest_neighbours": [{"element": "N", "count": 4, "mean_charge": -1.91, "in_the_perfect_crystal": -2.34}]}, "0": {"guest": 0.85, "atom_that_it_replaces": 1.87, "nearest_neighbours": [{"element": "N", "count": 3, "mean_charge": -1.95, "in_the_perfect_crystal": -2.34}]}, "−1": {"guest": 0.17, "atom_that_it_replaces": 1.87, "nearest_neighbours": [{"element": "N", "count": 3, "mean_charge": -1.98, "in_the_perfect_crystal": -2.34}]}}}, "second_code": {"method": "Our DFT code repeated the stable states in r²SCAN as single points on VASP's structures and spins, with its own PAW files and its own energies of the elements. It then searched each for a lower electronic state, with the spin free and the atoms held. The structures, the band edges, any change in a larger supercell and any hydrogen-like estimate are taken from the first calculation, so those aren't checked.", "levels_above_valence_band": {"(+1/0)": {"VASP_eV": 4.17, "dft_eV": 4.18, "difference_as_percent_of_the_gap": 0.3}, "(0/−1)": {"VASP_eV": 4.23, "dft_eV": 4.25, "difference_as_percent_of_the_gap": 0.3}}, "formation_energy_from_the_elements_in_mid_gap": {"VASP_eV": 6.11, "dft_eV": 6.22, "difference_as_percent": 1.9}, "search_by_charge": {"+1": "It found no state more than 0.05 eV lower.", "0": "It found no state more than 0.05 eV lower.", "−1": "It found no state more than 0.05 eV lower."}}, "g0w0": {"method": "Our DFT code ran G₀W₀ from r²SCAN, without spin–orbit coupling, on the host's own cell, with a k-mesh of 3×3×3, and on the defect's closed shells, with the supercell's 64 sites and one k-point. A closed shell's quasiparticle gives the level with the atoms held, and our own code corrects that for the cell's size, taking its charge as a point. VASP's energy of the relaxation that follows is added where an electron leaves, and subtracted where one arrives. A level that takes several electrons at once is the mean of its steps. These levels weren't converged in the cell's size or checked against measurements, and a d or f level can depend strongly on the functional from which G₀W₀ starts.", "host's_gap_eV": 5.98, "levels": {"(0/−1)": {"r²SCAN's_level_as_percent_of_HSE06's_gap": 79, "G₀W₀'s_level_above_its_valence_band_eV": 4.4, "as_percent_of_its_gap": 74, "steps": [{"from_charge": -1, "to_charge": 0, "G₀W₀'s_level_with_the_atoms_held_eV": 2.79, "change_in_a_larger_supercell_eV": -0.02}]}}}}, "HSE06": {"method": {"name": "HSE06 supercell at one k-point, with the atoms relaxed from where r²SCAN left them after a search in PBEsol, and corrected for its size, with r²SCAN's changes of energy in a larger supercell of 128 atoms", "program": "Our DFT code, after the semilocal runs in VASP 6.6.1, with our own scripts for the search, the relaxations and the size correction", "known_error": "As it's run here, 19 levels of single donors were 0.10 eV from measured ones on average, or 32% of their mean depth. It gave no value for 1 more, which may be the harder ones. The tests of the method as it's run here weren't blind: the calculation, and our rules for which values count, were refined after results on those cases had been seen, though nothing was fitted to them. With an earlier build of VASP, no larger supercell and the atoms held, a blind test missed our pass mark on 20 donors, whose depths were 0.13 eV from measured ones on average (59% of the mean depth)."}, "values": {"host_band_gap_eV": 5.35, "stable_charges": [1, -1], "further_charges_may_be_stable": true, "transition_levels": [{"charges": "+1/-1", "above_valence_band_eV": 4.22, "below_conduction_band_eV": 1.13}]}}, "DD-RSH-CAM": {"method": {"name": "DD-RSH-CAM supercell at one k-point, with the atoms relaxed from where r²SCAN left them after a search in PBEsol, and corrected for its size, with r²SCAN's changes of energy in a larger supercell of 128 atoms", "program": "Our DFT code, after the semilocal runs in VASP 6.6.1, with our own scripts for the search, the relaxations and the size correction", "known_error": "As it's run here, 20 levels of single donors were 0.15 eV from measured ones on average, or 50% of their mean depth, and mostly too deep. The tests of the method as it's run here weren't blind: the calculation, and our rules for which values count, were refined after results on those cases had been seen, though nothing was fitted to them. With an earlier build of VASP, no larger supercell and the atoms held, a blind test missed our pass mark on 17 donors, whose depths were 0.19 eV from measured ones on average (79% of the mean depth)."}, "values": {"host_band_gap_eV": 6.0, "stable_charges": [1, 0, -1], "transition_levels": [{"charges": "+1/0", "above_valence_band_eV": 4.74, "below_conduction_band_eV": 1.26}, {"charges": "0/-1", "above_valence_band_eV": 4.8, "below_conduction_band_eV": 1.21}], "capture_of_a_carrier": {"charge_before": 0, "captures": "hole", "zero_phonon_line_eV": 4.74, "relaxation_energy_eV": 1.27, "mean_phonon_energy_meV": 75, "huang_rhys_factor": 16.9, "classical_barrier_to_nonradiative_capture_eV": 2.37, "emission_peak_if_radiative_eV": 3.47, "emission_width_at_300_K_eV": 0.77}}}}, "formation_energy_from_the_elements_in_mid_gap": {"about": "The guest comes from its element at 0 K, and any atom that it replaces returns to its own, so no compound limits their chemical potentials. The Fermi level is in the middle of HSE06's gap, and each method has its own lowest charge there. The elements have r²SCAN's structures and magnetic orders in each method, but for weak moments and moves worth under 0.05 eV, and any change that r²SCAN found in a larger supercell is added in each. Unless it's noted otherwise, the r²SCAN and rev-vdW-DF2 values are VASP's, shifted by our DFT code's difference from it on single points in r²SCAN. The HSE06 value comes from the same code and supercells as its levels, with no dispersion forces. The rev-vdW-DF2 value comes from single points in VASP on r²SCAN's structures and spins, at each charge within 0.5 eV of the lowest in r²SCAN. HSE06's and rev-vdW-DF2's formation energies haven't been checked against measurements. HSE06's value rests on elemental Sc, and a hybrid is poorly suited to a metal with partly filled d bands.", "r²SCAN": {"program": "VASP, shifted towards our DFT code", "charge": 1, "energy_eV": 6.22}, "HSE06": {"program": "our DFT code", "charge": 1, "energy_eV": 6.15, "by_charge_with_fermi_level_at_valence_band_top_eV": {"+1": 3.48, "−1": 11.91}}, "rev-vdW-DF2": {"program": "VASP, shifted towards our DFT code", "charge": 1, "energy_eV": 5.55}, "agreement": {"on_the_sign": "they agree", "spread_eV": 0.67, "spread_as_percent_of_the_mean_size": 11}}, "explaining_quantities": {"about": "These are for the first supercell, and the charges that came out stable, except those whose energy is only an estimate. Each functional relaxes from the last one's structure, and stops once it's predicted to gain under 8 meV more (16 in r²SCAN, after its first step), so distances may be a few hundredths of an Å off its own minimum, or still the last one's. One k-point can split bonds that should be equal, by as much as 6% for a soft centre in a narrow gap, and so a splitting of that size doesn't show a real distortion. A guest's move off its site may be false too. Orbitals are Kohn–Sham ones at the supercell's one k-point, which misses the band edges, and count from that functional's own valence-band top with no correction for the cell's charge, so they aren't transition levels. The nearest atoms needn't all be bonded.", "host_band_edges_on_r²SCAN's_structure_with_the_mean_potentials_aligned": {"r²SCAN": {"valence_band_top_eV": 0.0, "conduction_band_bottom_eV": 4.67}, "HSE06": {"valence_band_top_eV": -0.62, "conduction_band_bottom_eV": 4.72}}, "host_static_permittivity_in_r²SCAN_principal_values": [8.4, 8.5, 10.1], "r²SCAN": {"moments_and_shares": "within VASP's atomic spheres", "nearest_atoms_of_the_replaced_atom_Å": {"N": [2.03, 2.03, 2.04, 2.07]}, "by_charge": {"+1": {"nearest_atoms_Å": {"N": [1.57, 1.57, 1.58, 1.58]}, "guest_off_its_site_Å": 0.06, "largest_move_of_a_host_atom_Å": 0.48, "the_cell's_moment_μB": 0, "highest_filled_orbital": {"eV": 0.12, "percent_on_the_guest": 0}, "lowest_empty_orbital": {"eV": 4.99, "percent_on_the_guest": 4}}, "0": {"nearest_atoms_Å": {"N": [1.48, 1.49, 1.49, 2.68]}, "guest_off_its_site_Å": 0.63, "largest_move_of_a_host_atom_Å": 0.44, "the_cell's_moment_μB": 1, "moment_on_the_guest_μB": 0.45, "highest_filled_orbital": {"eV": 3.03, "percent_on_the_guest": 53}, "lowest_empty_orbital": {"eV": 4.95, "percent_on_the_guest": 24}}, "-1": {"nearest_atoms_Å": {"N": [1.57, 1.58, 1.58], "Al": [2.23]}, "guest_off_its_site_Å": 0.99, "largest_move_of_a_host_atom_Å": 0.42, "the_cell's_moment_μB": 0, "highest_filled_orbital": {"eV": 2.3, "percent_on_the_guest": 39}, "lowest_empty_orbital": {"eV": 5.18, "percent_on_the_guest": 1}}}}, "HSE06": {"moments_and_shares": "Hirshfeld's and Voronoi's, in our DFT code", "nearest_atoms_of_the_replaced_atom_Å": {"N": [2.02, 2.02, 2.03, 2.07]}, "by_charge": {"+1": {"nearest_atoms_Å": {"N": [1.56, 1.56, 1.57, 1.57]}, "guest_off_its_site_Å": 0.06, "largest_move_of_a_host_atom_Å": 0.48, "the_cell's_moment_μB": 0, "highest_filled_orbital": {"eV": 0.08, "percent_on_the_guest": 0}, "lowest_empty_orbital": {"eV": 5.89, "percent_on_the_guest": 3}}, "-1": {"nearest_atoms_Å": {"N": [1.57, 1.57, 1.58], "Al": [2.24]}, "guest_off_its_site_Å": 0.98, "largest_move_of_a_host_atom_Å": 0.41, "the_cell's_moment_μB": 0, "highest_filled_orbital": {"eV": 2.46, "percent_on_the_guest": 37}, "lowest_empty_orbital": {"eV": 6.08, "percent_on_the_guest": 1}}}}, "DD-RSH-CAM": {"moments_and_shares": "Hirshfeld's and Voronoi's, in our DFT code", "nearest_atoms_of_the_replaced_atom_Å": {"N": [2.02, 2.02, 2.03, 2.07]}, "by_charge": {"+1": {"nearest_atoms_Å": {"N": [1.56, 1.56, 1.57, 1.57]}, "guest_off_its_site_Å": 0.06, "largest_move_of_a_host_atom_Å": 0.48, "the_cell's_moment_μB": 0, "highest_filled_orbital": {"eV": 0.08, "percent_on_the_guest": 0}, "lowest_empty_orbital": {"eV": 6.83, "percent_on_the_guest": 3}}, "0": {"nearest_atoms_Å": {"N": [1.47, 1.48, 1.48], "Al": [2.67]}, "guest_off_its_site_Å": 0.64, "largest_move_of_a_host_atom_Å": 0.44, "the_cell's_moment_μB": 1, "moment_on_the_guest_μB": 0.52, "highest_filled_orbital": {"eV": 3.36, "percent_on_the_guest": 43}, "lowest_empty_orbital": {"eV": 6.62, "percent_on_the_guest": 22}}, "-1": {"nearest_atoms_Å": {"N": [1.57, 1.57, 1.58], "Al": [2.23]}, "guest_off_its_site_Å": 0.98, "largest_move_of_a_host_atom_Å": 0.42, "the_cell's_moment_μB": 0, "highest_filled_orbital": {"eV": 2.56, "percent_on_the_guest": 37}, "lowest_empty_orbital": {"eV": 7.01, "percent_on_the_guest": 1}}}}}, "structure": {"host": {"relaxed_in": "r²SCAN", "relaxed_by": "our DFT code", "cell": {"a": 10.037, "b": 6.322, "c": 7.426, "beta": 132.42}, "sites": [["Sc", "2a", 0, 0, 0], ["Al", "2a", 0.0914, 0, 0.6677], ["Al", "2a", 0.5068, 0, 0.0055], ["Al", "2a", 0.5827, 0, 0.6645], ["Al", "4b", 0.2545, 0.253, 0.5017], ["Al", "4b", 0.3413, 0.2476, 0.1728], ["N", "2a", 0.2063, 0, 1.0004], ["N", "2a", 0.2828, 0, 0.6684], ["N", "2a", 0.7005, 0, 0.0034], ["N", "2a", 0.7621, 0, 0.6476], ["N", "4b", 0.0329, 0.2643, 0.1804], ["N", "4b", 0.4455, 0.2523, 0.5034]], "starting_structure": "an ordered model of a disordered alloy, made by putting other elements into a structure from the Materials Project or the Crystallography Open Database and relaxing it with the learned potential PET-OMat"}, "defect_in_r²SCAN": {"supercell_vectors_Å": [[-5.012, 6.322, 5.48], [5.012, 6.322, -5.48], [-5.026, 6.322, -5.484]], "the_16_nearest_atoms_from_the_guest_by_charge_Å": {"+1": [["N", -0.5, 1.29, 0.75], ["N", -0.5, -1.29, 0.75], ["N", 1.58, 0.0, -0.01], ["N", -0.53, 0.0, -1.49], ["Al", 2.39, 1.56, 0.92], ["Al", 2.39, -1.56, 0.92], ["Al", 2.41, 0.0, -1.83], ["Al", -2.5, 1.51, 0.87], ["Al", -2.5, -1.51, 0.87], ["Al", -0.01, -1.57, -2.64], ["Al", -0.01, 1.56, -2.64], ["Al", -0.01, 1.51, 2.69], ["Al", -0.01, -1.51, 2.69], ["Al", -2.54, 0.0, -1.76], ["Al", 0.0, -3.09, -0.04], ["Al", 0.01, 3.09, -0.04]], "0": [["N", 1.42, 0.0, -0.4], ["N", -0.66, -1.29, 0.32], ["N", -0.66, 1.29, 0.32], ["N", -0.87, 0.0, -2.53], ["Al", -0.19, -1.53, 2.19], ["Al", -0.19, 1.54, 2.19], ["Al", 2.24, 1.58, 0.41], ["Al", 2.24, -1.58, 0.41], ["Al", -2.65, -1.48, 0.32], ["Al", -2.65, 1.48, 0.32], ["Al", -0.19, -3.04, -0.6], ["Al", -0.19, 3.04, -0.6], ["Al", 2.14, 0.0, -2.38], ["N", -0.77, 0.0, 3.13], ["N", 1.7, -1.6, 2.23], ["N", 1.7, 1.6, 2.23]], "-1": [["N", 1.38, 0.67, 0.36], ["N", -0.8, -0.57, 1.24], ["N", -0.81, 0.77, -1.12], ["Al", -0.22, -2.19, 0.36], ["Al", -0.23, -0.78, -2.09], ["Al", 2.19, -0.78, 1.37], ["Al", 2.22, 0.79, -1.4], ["N", 1.67, -0.77, -2.31], ["N", -0.9, -2.43, -1.42], ["N", 1.73, -2.4, 0.47], ["N", -0.88, 2.54, 1.46], ["Al", -2.73, -0.67, 1.33], ["Al", -2.76, 0.82, -1.28], ["Al", -0.26, 2.35, -2.12], ["Al", -0.27, -0.66, 3.11], ["Al", 2.0, 2.33, 1.35]]}}}, "notes": {"on all the methods": ["Charges from +1 to −1 were calculated, in a supercell of 64 atoms whose images lie 9.8 Å apart. There, at one mean-value k-point, away from Γ, VASP relaxed 37 defect structures with PBEsol, and then, with r²SCAN, the best at each charge that the defect held. A relaxation stops, often at its first step in the second functional, once it is predicted to gain under 4 meV more in the first or 8 meV in the second (16 after its first step), and that gain is counted. One that runs out of steps may have up to 50 meV left. The size correction (after Kumagai and Oba) uses a static permittivity of 8.4 to 10.1 by axis. Of the structures in PBEsol, 20 began from random distortions, at charges of +1, 0 and −1. Where PBEsol left other forms near the best there, the lowest few were relaxed in r²SCAN too. Last, three in PBEsol began from the best structure of a nearby charge. That stage found no clearly lower state that is counted. Since the first supercell's size can decide between close structures, one more of them, at a charge of 0, was relaxed in r²SCAN in a larger one too. No clearly lower state came of that.", "Only the nearest neighbours are listed, so longer bonds may be left out.", "Every value leaves out spin–orbit coupling, which in r²SCAN hardly changes the host's gap.", "The host was relaxed with its symmetry kept. On a coarser k-mesh that both codes took, VASP's gap with the supercell's PAW files differs from our DFT code's in HSE06 by −0.011 eV (−0.2%), and in DD-RSH-CAM by −0.051 eV (−0.8%). The conduction-band bottom is set by our DFT code's gap, so depths below it from VASP's cells would change by as much against VASP's own.", "DD-RSH-CAM's share of exact exchange comes from the electronic permittivity in r²SCAN, and wasn't made self-consistent. Fitted to the screening in the random-phase approximation on r²SCAN's bands, its inverse range is 1.42 Å⁻¹.", "The search can still miss a lower structure. In 91 settled defects of a random sample, twelve further random starting structures at each charge that they held lowered the least energy at some Fermi level by over 0.1 eV in 11, in r²SCAN's first supercell. The median of those falls was 0.4 eV (17% of the gap), and the largest 1.9 eV. Counting unstable charges too, 27 of 424 states fell by over 0.1 eV. This record's values include no such further random structures.", "To scale any error here, 0.1 eV is 1.9% of this crystal's gap in HSE06. The tests and other runs of ours that the methods' notes cite mostly used earlier builds of the programs."], "on r²SCAN": ["Aligned by the mean electrostatic potential, HSE06's valence-band top lies 0.62 eV below r²SCAN's, and its conduction-band bottom 0.05 eV above r²SCAN's, whose gap is 4.67 eV with the supercell's settings. Unless it is said below, a deep level stays put while those edges move, so its depth changes by that edge's shift.", "With r²SCAN, VASP also relaxed the states that are stable or nearly so in a larger supercell, of 128 atoms whose images lie 11.9 Å apart, and corrected them likewise. That changed their energies by +0.05 eV at +1, +0.02 eV at 0 and −0.01 eV at −1. The results include those changes, while the structures and the relaxation that follows a capture are the first cell's. Any other charge takes the change of the nearest one that was repeated. Counting from the valence-band top, the first cell alone gave (+1/0) at 4.20 eV; (0/−1) at 4.25 eV.", "At a charge of +1, it has 4 N at 1.58 Å, where Sc had 4 N at 2.02 to 2.07 Å. At a charge of 0, with one unpaired electron and 77% of the atoms' spin on one C, it has 3 N at 1.48 Å, where Sc had 4 N at 2.02 to 2.07 Å (of which 1 N is now 2.68 Å away), and lies 0.6 Å off the site. At a charge of −1, it has 3 N at 1.58 Å, where Sc had 4 N at 2.02 to 2.07 Å (of which 1 N is now 3.06 Å away), and lies 1.0 Å off the site.", "These energies put the crystal 84 meV per atom above its competing phases of other formulas, so it is taken as level with them, which narrows the chemical potentials' range or fixes them.", "At a charge of 0 the defect can capture a hole from the valence-band top, which frees 4.17 eV. The atoms then move, by 3.5 amu^½ Å in mass-weighted distance, and give 1.22 eV to phonons, so the emission peaks at 2.95 eV. Of that relaxation, 0.24 eV is the correction for the cell's size, mostly for the ions' polarisation beyond it. The motion and its forces are only those within the cell. By the forces that set off that motion, the phonons' mean energy is 66 meV, and so the Huang–Rhys factor is 19. That makes the band 0.67 eV wide at half its height in the cold, and 0.72 eV at 300 K. The two states' parabolas cross 1.8 eV up, which is the classical barrier to capture without light. Any error in HSE06's gap passes into these energies. Stiff modes rule the phonons' mean energy, so the Huang–Rhys factor is a lower bound. The hole is taken from its band's edge, though by this method it first traps itself in this crystal, by 0.40 eV, which would lower the zero-phonon line by as much. In our tests of an earlier version of this method in GaN, emission peaks were 0.15 to 0.9 eV too low, or 4 to 26% of its gap.", "N₂ is taken as no richer than at 1000 K and 1 bar, and all else is at 0 K. No growth is in equilibrium with so unstable a crystal. ", "The charge 0 is stable by only 0.03 eV, which is within this method's error, so it may not be stable at all. HSE06 often makes so wide a gap too narrow, by a few tenths of an eV or, in the widest, by over 2 eV, so levels may lie further from one edge or both than is given, and one just inside the true gap may be missed. The edges' error also passes into the formation energies of charged states, and of those with a shallow or localised carrier.", "The chemical potentials rest on energies at 0 K in r²SCAN, by our DFT code, of the elements, the host and any competing phases, each relaxed within its symmetry and searched for lower magnetic states in small cells. Those phases were picked from lists of known and predicted crystals by earlier calculations and learned potentials' estimates, so one may have been missed. Unmeasured cells that seem to be only the host with a little of the guest weren't counted."], "on HSE06": ["Our DFT code then relaxed the perfect cell and three of the defect's structures in HSE06, on the same lattice. The perfect cell's atoms moved by up to 0.01 Å, which gained 0.01 eV, and the defect's structures were given the same moves beforehand. The valence-band top and the gap of 5.35 eV are HSE06's by our DFT code for the crystal's own cell, whose atoms were relaxed likewise, but on a k-mesh and with its symmetry kept. That hardly changed the gap.", "At each structure's end our DFT code searched for a lower electronic state, with the net spin free. The atoms were held in that search, so it can miss a state that is lower only once they have moved. For the states that count it found none more than 0.03 eV lower.", "With r²SCAN, VASP also relaxed the states that are stable or nearly so in a larger supercell, of 128 atoms whose images lie 11.9 Å apart, and corrected them likewise. That changed their energies by +0.05 eV at +1, +0.02 eV at 0 and −0.01 eV at −1. HSE06 wasn't run in that cell, and its energies at those charges are given the same changes. Any other charge takes the change of the nearest one that was repeated.", "As the Fermi level rises through the gap, the defect's charge goes from +1 to −1. (+1/−1) lies 4.22 eV above the valence-band top and 1.13 eV below the conduction-band bottom. It takes more than one electron at once, but there the charge 0 lies 0.05 eV higher, so near that a negative U isn't shown.", "Counting from the valence-band top, the study from r²SCAN's energies, in the same gap, has (+1/0) at 4.17 eV; (0/−1) at 4.23 eV.", "At a charge of +1, it has 4 N at 1.57 Å, where Sc had 4 N at 2.02 to 2.06 Å. At a charge of −1, it has 3 N at 1.57 Å, where Sc had 4 N at 2.02 to 2.06 Å (of which 1 N is now 3.06 Å away), and lies 1.0 Å off the site.", "The defect's own relaxation in HSE06 gained 0.01 eV at +1, 0.01 eV at 0 and 0.01 eV at −1.", "The following capture's numbers are only for information, and aren't settled, since one of its two states isn't counted as stable. At a charge of −1 the defect can capture a hole from the valence-band top, which frees 4.16 eV. Of that relaxation, 0.23 eV is the correction for the cell's size, mostly for the ions' polarisation beyond it. The motion and its forces are only those within the cell. By the forces that set off that motion, the phonons' mean energy is 86 meV, and so the Huang–Rhys factor is 19. That makes the band 0.88 eV wide at half its height in the cold, and 0.91 eV at 300 K. The two states' parabolas cross 0.97 eV up, which is the classical barrier to capture without light. Any error in HSE06's gap passes into these energies. This capture is at the level (0/−1), 4.16 eV above the valence-band top and 1.18 eV below the conduction-band bottom. That isn't among the levels above, since the state at a charge of 0 misses being stable by 0.05 eV where it comes nearest. In that state, with one unpaired electron and 50% of the atoms' spin on one C, it has 3 N at 1.48 Å, where Sc had 4 N at 2.02 to 2.06 Å (of which 1 N is now 2.69 Å away), and lies 0.6 Å off the site.", "HSE06 often makes so wide a gap too narrow, by a few tenths of an eV or, in the widest, by over 2 eV, so levels may lie further from one edge or both than is given, and one just inside the true gap may be missed."], "on DD-RSH-CAM": ["Our DFT code then relaxed the perfect cell and three of the defect's structures in DD-RSH-CAM, on the same lattice. The perfect cell's atoms moved by up to 0.01 Å, which gained 0.01 eV, and the defect's structures were given the same moves beforehand. The valence-band top and the gap of 6.00 eV are DD-RSH-CAM's by our DFT code for the crystal's own cell, whose atoms were relaxed likewise, but on a k-mesh and with its symmetry kept. That hardly changed the gap. DD-RSH-CAM's share of exact exchange falls from 100% at short range to 22% at long range, which is the inverse of the crystal's electronic permittivity, and is half way between at 0.3 Å.", "At each structure's end our DFT code searched for a lower electronic state, with the net spin free. The atoms were held in that search, so it can miss a state that is lower only once they have moved. For the states that count it found none more than 0.03 eV lower.", "With r²SCAN, VASP also relaxed the states that are stable or nearly so in a larger supercell, of 128 atoms whose images lie 11.9 Å apart, and corrected them likewise. That changed their energies by +0.05 eV at +1, +0.02 eV at 0 and −0.01 eV at −1. DD-RSH-CAM wasn't run in that cell, and its energies at those charges are given the same changes. Any other charge takes the change of the nearest one that was repeated.", "As the Fermi level rises through the gap, the defect's charge goes from +1 to 0, then −1. (+1/0) lies 4.74 eV above the valence-band top and 1.26 eV below the conduction-band bottom. (0/−1) lies 4.80 eV above the valence-band top and 1.21 eV below the conduction-band bottom.", "Counting from the valence-band top, the study from r²SCAN's energies, in HSE06's gap of 5.3 eV, has (+1/0) at 4.17 eV; (0/−1) at 4.23 eV. That puts (+1/0) 1.18 eV and (0/−1) 1.12 eV below HSE06's conduction-band bottom.", "At a charge of +1, it has 4 N at 1.57 Å, where Sc had 4 N at 2.02 to 2.06 Å. At a charge of 0, with one unpaired electron and 52% of the atoms' spin on one C, it has 3 N at 1.48 Å, where Sc had 4 N at 2.02 to 2.06 Å (of which 1 N is now 2.71 Å away), and lies 0.6 Å off the site. At a charge of −1, it has 3 N at 1.57 Å, where Sc had 4 N at 2.02 to 2.06 Å (of which 1 N is now 3.08 Å away), and lies 1.0 Å off the site.", "The defect's own relaxation in DD-RSH-CAM gained 0.01 eV at +1, 0.01 eV at 0 and 0.01 eV at −1.", "At a charge of 0 the defect can capture a hole from the valence-band top, which frees 4.74 eV. The atoms then move, by 3.6 amu^½ Å in mass-weighted distance, and give 1.27 eV to phonons, so the emission peaks at 3.47 eV. Of that relaxation, 0.26 eV is the correction for the cell's size, mostly for the ions' polarisation beyond it. The motion and its forces are only those within the cell. By the forces that set off that motion, the phonons' mean energy is 75 meV, and so the Huang–Rhys factor is 17. That makes the band 0.73 eV wide at half its height in the cold, and 0.77 eV at 300 K. The two states' parabolas cross 2.4 eV up, which is the classical barrier to capture without light. Any error in DD-RSH-CAM's gap passes into these energies. Stiff modes rule the phonons' mean energy, so the Huang–Rhys factor is a lower bound. This hybrid's light, as it's calculated here, wasn't checked against measurement.", "The charge 0 is stable by only 0.03 eV, which is within this method's error, so it may not be stable at all."]}, "run_times": ["HSE06 single point, with a search for lower states, in our DFT code, 2 runs (64 atoms): 170 to 248 s each on 8 vCPUs (Intel Xeon).", "HSE06 relaxation, with a search for lower states, in our DFT code, 4 runs (64 atoms): 163 to 224 s each on 8 vCPUs (AMD EPYC, Intel Xeon).", "HSE06 band edges of the host in our DFT code (16 atoms): 15 s on 16 vCPUs (AMD EPYC).", "HSE06 relaxation of the host's own cell in our DFT code (16 atoms): 73 s on 8 vCPUs (Intel Xeon).", "HSE06 band edges of the host in our DFT code (16 atoms): 43 s on 8 vCPUs (AMD EPYC).", "DD-RSH-CAM single point, with a search for lower states, in our DFT code, 2 runs (64 atoms): 88 to 209 s each on 8 vCPUs (AMD EPYC, Intel Xeon).", "DD-RSH-CAM relaxation, with a search for lower states, in our DFT code, 4 runs (64 atoms): 306 to 756 s each on 8 vCPUs (Intel Xeon).", "DD-RSH-CAM band edges of the host in our DFT code (16 atoms): 23 s on 16 vCPUs (AMD EPYC).", "DD-RSH-CAM relaxation of the host's own cell in our DFT code (16 atoms): 127 s on 8 vCPUs (Intel Xeon).", "DD-RSH-CAM band edges of the host in our DFT code (16 atoms): 192 s on 8 vCPUs (Intel Xeon).", "HSE06 single point of a reference in our DFT code, 2 runs (2 to 4 atoms): 26 to 32 s each on 8 vCPUs (AMD EPYC).", "r²SCAN single point, with a search for lower states, in our DFT code, 4 runs (64 atoms): 33 to 100 s each on 8 vCPUs (Intel Xeon).", "r²SCAN single point of a reference in our DFT code, 2 runs (2 to 4 atoms): 4 to 8 s each on 8 vCPUs (AMD EPYC).", "G₀W₀ of the host in our DFT code (16 atoms): 19 s on 16 vCPUs (AMD EPYC).", "G₀W₀ of a doped supercell in our DFT code (64 atoms): 70 s on 16 vCPUs (Intel Xeon)."]}